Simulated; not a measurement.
{"formula": "Y3Sc2Al3O12", "space_group": "Ia-3d", "property": "each d shell's own U and V, and the gap and moments with them", "method": {"name": "linear response for U and V, starting from the crystal as relaxed in r²SCAN", "program": "dft", "settings": {"element": "Y"}, "run_in": "PBEsol+U+V", "as_run": ["The DFT code calculated U and V by linear response in PBEsol, without spin and with no atom moved, and repeated that until they were self-consistent."], "by_quantity": ["band gap: PBEsol with its own U and V"], "in_general": "U, the repulsion within a d shell, and V, that with the ligands' p shells, come from their occupations' response to shifted levels, self-consistently in PBEsol, on the ground state's structure and magnetic order. A U belongs to its functional and orbitals, here the 2+ ions'. Gaps missed measured ones by 0.7 eV on average. A 3d oxide's valence top can be falsely O p, as in LiCoO₂. The DFT code calculates the states, their responses and each U and V. Our own scripts take means, gaps and orbitals' shares from its outputs, and the middle of any V that it gives only as a range.", "caveats": ["U and V are calculated, but the orbitals on which they act were chosen here partly for giving gaps nearer to some measured ones, perhaps including this crystal's."]}, "notes": ["The DFT code calculated U and V by linear response in PBEsol, without spin and with no atom moved, and repeated that until they were self-consistent."], "structure": {"cell": {"a": 12.333}, "sites": [["Y", "24c", 0.125, 0, 0.25], ["Sc", "16a", 0, 0, 0], ["Al", "24d", 0.375, 0, 0.25], ["O", "96h", 0.0315, 0.0568, 0.6568]], "relaxed_in": "r²SCAN", "starting_structure": "a calculated one from the Materials Project"}, "values": {"mean_U_by_linear_response_in_eV": 2.75, "mean_V_to_the_ligands_by_linear_response_in_eV": 0.64, "band_gap_by_PBEsol+U+V_in_eV": 4.84, "largest_moment_of_an_atom_by_PBEsol+U+V_in_μB": 0, "d_share_of_the_valence-band_top_by_PBEsol+U+V_in_%": 2}, "notes_on_the_results": {"notes": ["U: Sc 4.65 and Y 2.75 eV. V: Sc–O 1.00 eV at 2.09 Å; Y–O 0.62 eV at 2.35 Å and 0.67 eV at 2.45 Å.", "Raising the d levels of one Y atom drives electrons out of its shell at 0.175 per eV with the potential held, and at 0.121 once the other electrons have responded. U is roughly the difference of those two rates' reciprocals.", "Occupations of the natural d orbitals, out of 1: Y, 1.21 electrons, 0.17, 0.14 × 2, 0.09, 0.06 of each spin; Sc, 1.13 electrons, 0.18 × 2, 0.07 × 3 of each spin.", "Band gap: U and V give 4.84 eV, the same U alone gives 4.74 eV, and plain PBEsol gives 4.29 eV.", "Within 0.3 eV of the k-mesh's band edges, the valence band is 96% O p, and the conduction band 28% Y d and 70% other orbitals. Here d is counted on the 2+ ions' orbitals, and the other orbitals are all the rest, such as s bands and the other cations' empty shells."]}, "run_times": {"this_calculation": ["PBEsol+U+V self-consistent Hubbard parameters by DFPT with ground states and bands (80 atoms, 2×2×2 k-mesh, 1×1×1 q-mesh): 7.6 min on 60 vCPUs (AMD EPYC)."]}}